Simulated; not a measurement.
{"formula": "FeP5O15", "space_group": "P2_1/m", "property": "a calculation that gave no result", "of": {"calculation": "the peeling of one layer"}, "method": {"name": "the peeling of one layer, for the crystal as relaxed in r²SCAN+U+rVV10 (U = 2.5 eV on Fe)", "program": "The DFT code for the ground state"}, "notes": ["The remaining notes are on the crystal's structure and ground state.", "In our tests on oxides, the gap in r²SCAN with a U missed measured ones by 0.5 eV on average, and was about as often too wide as too narrow.", "r²SCAN+U+rVV10 can choose the wrong magnetic order, or give one to a crystal that really has none."], "caution": "Some of these results are doubtful; see the notes after them.", "structure": {"cell": {"a": 5.062, "b": 13.595, "c": 8.843, "beta": 105.73}, "sites": [["Fe", "2a", 0, 0, 0], ["P", "2e", 0.453, 0.25, 0.5104], ["P", "4f", 0.418, 0.0741, 0.3241], ["P", "4f", 0.4747, 0.6408, 0.97], ["O", "2e", 0.4149, 0.25, 0.6729], ["O", "2e", 0.4184, 0.25, -0.0033], ["O", "2e", 0.7574, 0.25, 0.5315], ["O", "4f", 0.1808, 0.018, 0.2273], ["O", "4f", 0.2018, 0.6284, 1.0006], ["O", "4f", 0.2972, 0.075, 0.9454], ["O", "4f", 0.2982, 0.1613, 0.407], ["O", "4f", 0.3488, 0.5213, 0.5602], ["O", "4f", 0.429, 0.6332, 0.7833]], "relaxed_in": "r²SCAN+U+rVV10 (U = 2.5 eV on Fe)", "starting_structure": "a calculated one from the Alexandria database"}, "ground_state": {"method": "r²SCAN+U+rVV10", "program": "dft", "energy_above_hull_meV_per_atom": 126, "magnetic_order": "ferromagnetic"}, "notes_on_the_results": {"notes": ["Those differ slightly, which adds to the error of any difference between the runs, and can by itself fail a check.", "One of the crystal's layers was to be taken out into vacuum, but the free layer's band gap or moments differ so much from the crystal's that its magnetic electrons may have settled in another state, so the two energies aren't compared."]}, "run_times": {"this_calculation": ["r²SCAN+U+rVV10 single point, 2 runs (42 atoms, spin-polarised): 33 s (40 k-points) and 66 s (10 k-points, cell with vacuum) on 16 vCPUs (AMD EPYC).", "r²SCAN+U+rVV10 single point (42 atoms, 10 k-points, spin-polarised, cell with vacuum): 9.2 min on 16 vCPUs (AMD EPYC).", "Together these used 2.9 vCPU-hours."]}}